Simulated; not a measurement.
{"property": "formation energy and charge levels of a defect in a 2D semiconductor or insulator", "host": "monolayer InSe (GaSe type)", "formula": "InSe", "defect": "an adatom of Ru", "symbol": "Ru_ad", "series": ["Adatoms on monolayer InSe, with what is put in changing", "Monolayers with Ru as an adatom, with the host changing"], "method": "Plane-wave PAW DFT in our DFT code, on a free-standing monolayer that repeats only in its plane, with no symmetry and no vibrations. r²SCAN+rVV10 made 132 rough relaxations in a cell of 36 sites at one k-point, from different sites, remade bonds, random moves and net spins, and from the lowest neutral shapes among 120 relaxations in a learned potential. The search had no starts from the learned potential PET-MAD. In 3,051 other cases its starts gave a neutral form over 0.1 eV (4% of a typical gap) below the other first starts' in 1.0%, and such a form of another defect in 2.4%. That test covered only neutral states. r²SCAN+rVV10 relaxed the lowest few at each charge in the main cell of 144 sites at Γ, and HSE06, which has no dispersion here, relaxed the lowest few of those, and each charge's shape at the next. r²SCAN+rVV10 also tried HSE06's lowest. rev-vdW-DF2 relaxed only r²SCAN+rVV10's lowest, or failing that HSE06's. Each of these three functionals has its own lattice, which is held. Forces were brought under 0.025 eV/Å. The charges from −2 to +2 were tried. The screened hybrid is a single point on HSE06's structure. It is r²SCAN with a share of exact exchange that follows the sheet's calculated screening, from 14% at short range to 100% at long range. Spin–orbit coupling is only in the values that name it, which are single points with any moment along the normal. Each listed charge's lowest state in the main cell was tested by our DFT code's search for lower electronic states. A charged cell is corrected to a lone defect by our own form of the dielectric-slab correction (after Komsa and others, Phys. Rev. X 4, 031044), with r²SCAN+rVV10's static polarisabilities and the far atoms' potentials.", "lab_check_and_known_error": "This kind missed its lab check for levels, sites and ionisation energies, and passed it for the type of doping. The levels were measured by tunnelling in Mo and W dichalcogenides on substrates, while these sheets are free, and are themselves uncertain by 0.1 to 0.35 eV. With spin–orbit shifts added, HSE06's one-electron levels missed 21 measured depths by 0.30 eV on average (14% of the gap, against a mark of 10%), mostly by being shallower, and ordered 87% of clearly different pairs rightly. Its charge transition levels missed 12 by 0.29 eV (15%), the screened hybrid's by 0.27 (14%), and both ordered only 55% rightly. HSE06 had the measured type of doping in 24 of 26 cases, and the site, shape or spin in 10 of 14, some of them measured on thicker crystals, and two hosts' ionisation energies missed by 3% on average. Before doubtful measurements were set aside those were 25 of 29, 10 of 15 and, for three hosts, 6%. No formation energy was checked against a measurement. In r²SCAN+rVV10, and mostly in Mo and W dichalcogenides, a cell about twice as large moved formation energies and levels by 0.02 eV on average (under 1% of the mean energy or gap), though a shallow carrier's can move by 0.2. In that functional VASP repeated 49 formation energies to 0.02 eV on average (0.7% of their mean size), and 99 levels to under 0.01 eV (0.3% of the gap). In 59 cases from across this kind, a search with three times the starts found an HSE06 state that was over 0.1 eV lower (4% of a typical gap) at 10 of 195 charges, by up to 0.85 eV, though at none in a Mo or W dichalcogenide.", "definitions": "A defect counts as named while its guests stay near their sites and no other atom leaves its own by most of a bond. Other defects of the same atoms, such as swaps, weren't searched in full. Charge transition levels are thermodynamic, between the lowest shapes and spins found at each charge, and include the weakly screened energy of charging a sheet in vacuum. Of the band gaps, only the screened hybrid's and G₀W₀'s have that energy too, so a level just beyond another method's edge (a negative depth) can be inside a free sheet's gap. The screened hybrid's depths can be a few tenths of an eV too large, as its gap is mostly wider than G₀W₀'s and lacks spin–orbit coupling. A substrate or a dielectric would narrow the gap, and make donors and acceptors shallower. A carrier spreads over the cell if its mean weight on the outer half of the atoms is over 60% of that on all. A charge that is only such a carrier isn't counted, and a method that doesn't hold a charge has no value for its levels. A defect that is positive at mid-gap acts as a donor, and one that is negative as an acceptor, while a neutral one may still be a deep trap. There two charges are given where a level lies within 0.1 eV, and a neutral defect's spread carrier counts as given up. The screening length is 2π times the in-plane polarisability. One-electron levels are Kohn–Sham eigenvalues above that method's valence band, aligned by the far atoms with no charge correction. They're among the ten bands on either side of the last filled one, less those that spread over the cell. Without spin or spin–orbit coupling each holds two electrons. HSE06's solid reservoirs have r²SCAN+rVV10's cells, which are scaled to its own minimum unless they hold layers, chains or molecules. In a limit that is rich in one of the host's elements, the monolayer sets the other's, and no further compound is considered. A method in which the monolayer is unstable against its elements has no such limits. Heights count from the bent sheet, and nearest atoms are in Å from the defect's middle, with z along the normal. Moments are Hirshfeld's. A small v is a vacancy.", "notes": ["HSE06 suits metals poorly, so its formation energies that rest on metallic Ru are less sure, though the levels don't rest on that. In HSE06, r²SCAN+rVV10 and rev-vdW-DF2 that metal has a cohesion of about 5.3, 6.7 and 7.2 eV an atom.", "In HSE06 neutral Ru_ad is metastable, since a separate search found the same atom 1.32 eV lower inside the layer. No barrier between them was calculated.", "In HSE06 the level to the charge +2 lies well inside the valence band, and isn't listed.", "In HSE06 the level to the charge -2 lies well inside the conduction band, and isn't listed.", "In HSE06 the charge -1 is stable over less than 0.15 eV, which is within the method's error."], "host_values": {"lattice_constants_Å": {"HSE06": [4.039], "r²SCAN+rVV10": [4.007], "rev-vdW-DF2": [4.049]}, "bonds_in_HSE06_Å": {"In–Se": [2.65], "In–In": [2.8]}, "band_gap_eV": {"HSE06": 2.27, "screened hybrid": 3.18, "r²SCAN+rVV10": 2.07, "rev-vdW-DF2": 1.46, "r²SCAN+rVV10 with spin–orbit coupling": 2.05, "G₀W₀ from r²SCAN, on HSE06's structure": 3.02}, "valence_band_from_the_vacuum_eV": {"HSE06": -6.43, "screened hybrid": -6.95, "r²SCAN+rVV10": -6.27, "rev-vdW-DF2": -6.16, "r²SCAN+rVV10 with spin–orbit coupling": -6.24}, "static_screening_length_in_r²SCAN+rVV10_Å": 40.1, "carriers_trapped_by_the_perfect_sheet": {"about": "In the same cells and methods, the sheet with no defect was searched for a pair of holes or of electrons that traps itself, from joined atoms and broken bonds, and in HSE06 for a single carrier, from a few distortions. A positive depth means that they are lower trapped than in the band, and a negative one that the state is metastable. No barrier to trapping was calculated, and none of this was checked against a measurement.", "states": [{"carriers": "a hole", "structure_in_HSE06": "No bond is made or broken. The largest moment is 0.09 μB, on Se.", "transition": "(+1/0)", "above_the_valence_band_eV": {"HSE06": -0.24, "screened hybrid": 0.2}}, {"carriers": "two holes", "structure_in_HSE06": "One In lies 1.09 Å outwards from a site of In, with 3 Se at 2.52 Å. One In lies 1.09 Å outwards from a site of In, with 3 Se at 2.52 Å. Those two sites are 2.80 Å apart, one above the other.", "transition": "(+2/0)", "above_the_valence_band_eV": {"HSE06": -0.41, "screened hybrid": -0.05, "r²SCAN+rVV10": -0.74}}]}, "formation_energy_eV_per_formula_unit": {"HSE06": -1.29, "r²SCAN+rVV10": -1.2, "rev-vdW-DF2": -0.89}}, "formation_energy_when_neutral_eV": {"from hcp Ru": {"HSE06": 2.87, "r²SCAN+rVV10": 3.4, "rev-vdW-DF2": 3.42}}, "energy_released_as_the_free_neutral_atom_joins_the_sheet_eV": {"HSE06": 2.41, "r²SCAN+rVV10": 3.27, "rev-vdW-DF2": 3.74}, "charge_with_the_Fermi_level_at_mid_gap": {"HSE06": "0", "screened hybrid": "0", "r²SCAN+rVV10": "0", "rev-vdW-DF2": "0"}, "charges_stable_within_the_gap": {"HSE06": [1, 0, -1], "screened hybrid": [1, 0, -1]}, "charge_transition_levels": [{"transition": "(+1/0)", "from_the_vacuum_eV": {"HSE06": -5.71, "screened hybrid": -5.79, "r²SCAN+rVV10": -5.87, "rev-vdW-DF2": -6.02, "r²SCAN+rVV10 with spin–orbit coupling": -5.86}, "above_the_valence_band_eV": {"HSE06": 0.73, "screened hybrid": 1.16, "r²SCAN+rVV10": 0.4, "rev-vdW-DF2": 0.14, "r²SCAN+rVV10 with spin–orbit coupling": 0.38}, "below_the_conduction_band_eV": {"HSE06": 1.54, "screened hybrid": 2.02, "r²SCAN+rVV10": 1.67, "rev-vdW-DF2": 1.33, "r²SCAN+rVV10 with spin–orbit coupling": 1.67}}, {"transition": "(0/-1)", "from_the_vacuum_eV": {"HSE06": -4.26, "screened hybrid": -4.24, "r²SCAN+rVV10": -4.31, "rev-vdW-DF2": -4.6, "r²SCAN+rVV10 with spin–orbit coupling": -4.31}, "above_the_valence_band_eV": {"HSE06": 2.18, "screened hybrid": 2.71, "r²SCAN+rVV10": 1.96, "rev-vdW-DF2": 1.56, "r²SCAN+rVV10 with spin–orbit coupling": 1.93}, "below_the_conduction_band_eV": {"HSE06": 0.09, "screened hybrid": 0.47, "r²SCAN+rVV10": 0.11, "rev-vdW-DF2": -0.09, "r²SCAN+rVV10 with spin–orbit coupling": 0.12}}], "agreement_of_the_methods": "HSE06, r²SCAN+rVV10 and rev-vdW-DF2 agree on the sign of the formation energy from the elements, and span 0.55 eV, or 16% of the largest. HSE06, screened hybrid, r²SCAN+rVV10 and rev-vdW-DF2 agree on its charge at mid-gap. From the vacuum, the 4 functionals' (+1/0) levels span 0.31 eV, or 14% of HSE06's gap. From the vacuum, the 4 functionals' (0/-1) levels span 0.36 eV, or 16% of HSE06's gap.", "states": [{"charge": 1, "method": "HSE06", "net_spin_μB": 3, "structure": "One Ru lies 0.40 Å beyond the sheet's outer plane of atoms, in a hollow, with 3 Se at 2.44 (×2) and 2.69 Å and 3 In at 2.63 and 3.16 (×2) Å. Of the host's atoms, these have drawn apart: In–Se from 2.65 to 3.12 Å.", "largest_moments_μB": ["Ru 2.35", "Se 0.18", "Se 0.18", "Se 0.12"], "Bader_charges_e": ["Ru +0.32"], "one_electron_levels_in_the_gap_eV": {"HSE06": ["1.82: down, empty, 59% on Ru, 30% on Se, 11% on In", "2.06 (×2): down, empty, 56% on Ru, 23% on Se, 21% on In"], "r²SCAN+rVV10 with spin–orbit coupling": ["1.00: empty", "1.34: empty", "1.40: empty"]}, "charge_correction_eV": 0.69, "nearest_atoms": ["Ru 0.00 0.00 3.06", "Se 1.72 1.72 2.87", "Se -0.61 -2.35 2.86", "In 1.71 -1.00 1.32", "Se -2.31 1.34 2.71", "In -2.46 -1.03 1.38", "In -0.34 2.65 1.38"], "next_states_found": [{"higher_by_eV": {"HSE06": 0.14}, "net_spin_μB": 3, "structure": "One Ru lies 1.10 Å beyond the sheet's outer plane of atoms, in line with a site of In along the normal, with 3 Se at 2.57 and 2.59 (×2) Å and 1 In at 2.64 Å."}, {"higher_by_eV": {"HSE06": 0.28}, "net_spin_μB": 1, "structure": "One Ru lies 0.28 Å beyond the sheet's outer plane of atoms, with 3 Se at 2.27 and 2.56 (×2) Å and 3 In at 2.67 (×2) and 3.44 Å. Of the host's atoms, these have drawn apart: In–Se from 2.65 to 3.25 Å (×2)."}]}, {"charge": 0, "method": "HSE06", "net_spin_μB": 2, "structure": "One Ru lies 0.17 Å beyond the sheet's outer plane of atoms, in a hollow, with 3 Se at 2.51 (×2) and 2.53 Å and 3 In at 2.70 (×2) and 2.71 Å.", "largest_moments_μB": ["Ru 1.68", "Se 0.09", "Se 0.09", "Se 0.09"], "Bader_charges_e": ["Ru +0.01"], "one_electron_levels_in_the_gap_eV": {"HSE06": ["0.26 (×2): up, filled, 56% on Se, 29% on Ru, 16% on In", "0.36 (×2): down, filled, 42% on Ru, 36% on Se, 22% on In", "0.39: down, filled, 45% on Se, 38% on Ru, 17% on In"], "r²SCAN+rVV10 with spin–orbit coupling": ["0.06: filled", "0.42 (×3): filled", "0.46: filled", "0.50: filled", "1.83 (×2): empty"]}, "nearest_atoms": ["Ru 0.00 0.00 2.88", "Se 2.17 1.27 2.96", "Se -0.03 -2.52 2.95", "Se -2.20 1.24 2.94", "In 1.95 -1.14 1.42", "In -0.02 2.27 1.43", "In -1.99 -1.14 1.43"]}, {"charge": -1, "method": "HSE06", "net_spin_μB": 1, "structure": "One Ru lies 0.11 Å beyond the sheet's outer plane of atoms, in a hollow, with 3 Se at 2.36, 2.63 and 2.65 Å and 3 In at 2.54 (×2) and 2.93 Å. Of the host's atoms, these have drawn apart: In–Se from 2.65 to 3.11 Å (×2).", "largest_moments_μB": ["Ru 0.89", "Se 0.11"], "Bader_charges_e": ["Ru -0.14"], "one_electron_levels_in_the_gap_eV": {"HSE06": ["0.04 (×2): up, filled, 66% on Se, 34% on In", "0.13: up, filled, 39% on Se, 35% on Ru, 26% on In", "0.53: up, filled, 38% on Ru, 35% on Se, 27% on In", "0.58: up, filled, 49% on Ru, 30% on Se, 22% on In", "0.83: up, filled, 47% on Ru, 40% on Se, 13% on In", "1.01: up, filled, 49% on Se, 36% on Ru, 15% on In", "0.04 (×2): down, filled, 66% on Se, 34% on In", "0.62: down, filled, 41% on Ru, 35% on Se, 23% on In", "0.73: down, filled, 39% on Se, 34% on Ru, 27% on In", "0.91: down, filled, 51% on Ru, 25% on In, 24% on Se", "1.12: down, filled, 59% on Ru, 30% on Se, 11% on In"], "r²SCAN+rVV10 with spin–orbit coupling": ["0.03 (×4): filled", "0.26: filled", "0.55: filled", "0.63: filled", "0.68: filled", "0.78: filled", "0.95: filled", "1.12: filled", "1.18: filled", "1.42: filled"]}, "charge_correction_eV": 0.69, "nearest_atoms": ["Ru 0.00 0.00 2.85", "Se 2.00 1.17 3.33", "In 1.67 -1.26 1.40", "In -0.27 2.09 1.41", "Se -0.51 -2.57 3.01", "Se -2.49 0.88 3.00", "In -2.26 -1.29 1.48"]}], "lowest_neutral_shapes_of_the_search": [{"method": "r²SCAN+rVV10, roughly, in the small cell", "above_the_lowest_eV": 0.0, "net_spin_μB": 2, "structure": "One Ru lies 0.15 Å beyond the sheet's outer plane of atoms, in a hollow, with 3 Se at 2.41 and 2.55 (×2) Å and 3 In at 2.65 (×2) and 2.81 Å."}, {"method": "r²SCAN+rVV10, roughly, in the small cell", "above_the_lowest_eV": 0.24, "net_spin_μB": 0, "structure": "One Ru lies 0.16 Å beyond the sheet's outer plane of atoms, with 3 Se at 2.24 and 2.57 (×2) Å and 3 In at 2.58 (×2) and 3.30 Å. Of the host's atoms, these have drawn apart: In–Se from 2.64 to 3.34 Å and In–Se from 2.64 to 3.35 Å."}, {"method": "r²SCAN+rVV10, roughly, in the small cell", "above_the_lowest_eV": 0.58, "net_spin_μB": 2, "structure": "One Ru lies 0.45 Å beyond the sheet's outer plane of atoms, in line with a site of In along the normal, with 1 In at 2.42 Å and 3 Se at 2.45 and 2.49 (×2) Å. Of the host's atoms, these have drawn apart: In–Se from 2.64 to 3.42 Å (×2) and In–Se from 2.64 to 3.48 Å."}, {"method": "r²SCAN+rVV10, roughly, in the small cell", "above_the_lowest_eV": 0.62, "net_spin_μB": 0, "structure": "One Ru lies 0.26 Å beyond the sheet's outer plane of atoms, in line with a site of In along the normal, with 3 Se at 2.40 (×2) and 2.44 Å and 1 In at 2.41 Å. Of the host's atoms, these have drawn apart: In–Se from 2.64 to 3.45 Å, In–Se from 2.64 to 3.56 Å and In–Se from 2.64 to 3.69 Å."}], "run_times": ["r²SCAN+rVV10 single point in our DFT code (36 atoms): 12 s on 4 vCPUs (AMD EPYC).", "r²SCAN+rVV10 rough relaxations of the search, up to eight in turn, in our DFT code, 27 runs (37 atoms): 77 to 5,686 s each on 4 vCPUs (AMD EPYC 9755).", "relaxations with a learned potential, and not DFT (37 atoms): 3 s on one shared H100.", "r²SCAN+rVV10 single point in our DFT code, 7 runs (144 to 145 atoms): 79 to 419 s each on 16 vCPUs (AMD EPYC, AMD EPYC 9755, Intel Xeon 6975P-C).", "r²SCAN+rVV10 relaxation in our DFT code, 13 runs (145 atoms): 314 to 1,141 s each on 16 vCPUs (AMD EPYC 9755, Intel Xeon 6975P-C).", "r²SCAN+rVV10 relaxation in our DFT code, in which at least one calculation stopped for want of memory, 2 runs (145 atoms): 710 to 807 s each on 16 vCPUs (AMD EPYC 9755, Intel Xeon 6975P-C).", "r²SCAN+rVV10 relaxation in our DFT code, 2 runs (145 atoms): 25 to 27 s each on one H100.", "HSE06 single point in our DFT code (144 atoms): 15 s on one H200.", "HSE06 relaxation in our DFT code, 20 runs (145 atoms): 19 to 121 s each on one H100.", "HSE06 search for a lower electronic state in our DFT code, 7 runs (145 atoms): 57 to 200 s each on one H100.", "r²SCAN+rVV10 search for a lower electronic state in our DFT code, 5 runs (145 atoms): 844 to 1,149 s each on 16 vCPUs (AMD EPYC 9755, Intel Xeon 6975P-C).", "r²SCAN+rVV10 search for a lower electronic state in our DFT code, in which at least one calculation stopped for want of memory, 2 runs (145 atoms): 590 to 647 s each on 16 vCPUs (AMD EPYC 9755).", "r²SCAN+rVV10 search for a lower electronic state in our DFT code, 2 runs (145 atoms): 34 to 57 s each on one H100.", "screened hybrid single point in our DFT code (144 atoms): 53 s on one H200.", "screened hybrid single point with a search for a lower electronic state in our DFT code, 5 runs (145 atoms): 92 to 232 s each on one H100.", "rev-vdW-DF2 single point in our DFT code (144 atoms): 48 s on 16 vCPUs (AMD EPYC).", "rev-vdW-DF2 relaxation with a search for a lower electronic state in our DFT code, 5 runs (145 atoms): 343 to 1,240 s each on 16 vCPUs (AMD EPYC 9755, Intel Xeon 6975P-C, Intel Xeon Platinum 8488C).", "r²SCAN+rVV10 spin–orbit single point in our DFT code (144 atoms): 18 s on one H200.", "r²SCAN+rVV10 spin–orbit single point with a search for a lower electronic state in our DFT code, 5 runs (145 atoms): 30 to 66 s each on one H100."]}